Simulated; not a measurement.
{"formula": "NaH", "space_group": "Pm-3m", "property": "orbital make-up of the electronic states", "method": {"name": "r²SCAN, with Löwdin's projections of the states", "program": "our DFT code", "known_error": "In our tests on 61 crystals, our DFT code and VASP agreed within 0.05 eV on a centre and 1 point on a share nine times in ten, but another choice of orbitals often changes a share by 10 to 60% of itself, and typically moves a centre by 0.1 eV, or by 0.3 for an early metal's d and 0.7 for a metal's p."}, "notes": ["Our DFT code projects the states on free atoms' orbitals, made orthogonal by Löwdin's method, and our own script averages over energy, so counts and shares are approximate.", "A shell's centre is the mean energy of the middle 80% of its filled states, over all its element's atoms, and its marks are the means around their 10% and 90% points. Its count includes its share of the bonds, so a formally empty shell has one too.", "Energies are from the valence-band top, and states are counted down to −12 eV. A shell may have gaps between its marks, so its centre is a mean and needn't be a level. Weight in a distant band can pull a mark far out, and the centre too.", "The shares of the highest filled and the lowest empty state are means over any states that are degenerate with them. Those within 0.3 eV can differ, since a flatter band nearby can outweigh that state.", "The remaining notes are on the crystal's structure and ground state.", "The gap in r²SCAN is typically 20 to 30% too narrow, by our tests."], "caution": "Some of these results are doubtful; see the notes after them.", "values": {"filled_shells": {"H 1s": {"electrons_per_atom": 1.6, "centre_eV": -2.84, "lower_mark_eV": -4.4, "upper_mark_eV": -1.4}}, "shares_within_0.3_eV_of_the_valence_band_top_percent": {"H 1s": 98, "the rest": 2}, "shares_within_0.3_eV_of_the_conduction_band_bottom_percent": {"H 1s": 2, "the rest": 98}, "shares_of_the_highest_filled_state_percent": {"H 1s": 99, "the rest": 1}, "shares_of_the_lowest_empty_state_percent": {"the rest": 100}}, "structure": {"cell": {"a": 2.933}, "sites": [["Na", "1a", 0, 0, 0], ["H", "1b", 0.5, 0.5, 0.5]], "relaxed_in": "r²SCAN", "starting_structure": "a calculated one from the Open Quantum Materials Database"}, "ground_state": {"method": "r²SCAN", "program": "our DFT code", "energy_above_hull_meV_per_atom": 156, "magnetic_order": "none"}, "notes_on_the_results": {"notes": ["The rest of the states lies in shells that aren't named, such as most elements' outer s, or in no orbital, as between the atoms. At the conduction-band bottom it is so large that the named shells are a poor description. Most metals' empty p shells aren't projected on, so their neighbours' counts and shares take in part of that weight.", "The remaining notes are on the crystal's structure and ground state.", "The crystal lies 156 meV per atom above another structure of this formula, a measured one (COD 9008680) in space group Fm-3m."]}, "run_times": {"this_property": ["Our DFT code, r²SCAN single point with density of states (2 atoms, 9×9×9 k-mesh, 19×19×19 k-mesh for the density of states): 3 s on 4 vCPUs (Intel Xeon)."]}}